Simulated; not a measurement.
{"formula": "Ca2YW2O8(AsO4)", "space_group": "I4_1/a", "property": "dielectric response", "method": {"name": "r²SCAN perturbation theory, at 0 K", "program": "dft", "known_error": "In our tests against measurements, in r²SCAN, electronic permittivities under 5, in transition metals' compounds, were typically 10% off (4 crystals), and static ones under 20 were 4% off (85, mostly measured at room temperature)."}, "notes": ["The indices and the reflectance, at normal incidence, hold well below the gap and above the vibrations, and the polarisability is by Clausius and Mossotti's relation. A single permittivity is a mean over directions, and the single index and the reflectance follow from the mean electronic permittivity. The principal indices are listed lowest first, and the birefringence is their spread.", "Tensors have x along a and y in the plane of a and b, and a Born tensor is that of the atom at its site's listed position, with a row for each direction of the field. An element's sites are numbered in the structure's order.", "The listed frequencies are harmonic, at Γ and transverse, with each degenerate set given once. Stability away from Γ wasn't calculated.", "The values leave out spin–orbit coupling.", "The remaining notes are on the crystal's structure and ground state.", "In a wide-gap oxide of Ti, V, Nb, Ta, Mo or W, the gap in r²SCAN is typically 0 to 15% below the measured edge of absorption, by our tests."], "values": {"static_permittivity": 13.4, "electronic_permittivity": 3.71, "ionic_permittivity": 9.66, "refractive_index": 1.93, "principal_refractive_indices": [1.911, 1.936, 1.936], "birefringence": 0.025, "reflectance_below_the_gap": 0.1, "electronic_polarisability_Å3_per_formula_unit": 25.5, "static_permittivity_tensor": [[15.1, 0, 0], [0, 15.1, 0], [0, 0, 9.97]], "electronic_permittivity_tensor": [[3.75, 0, 0], [0, 3.75, 0], [0, 0, 3.65]], "born_charges_e": [{"site": "Ca", "mean": 2.79, "tensor": [[3.11, -0.07, 0], [-0.01, 2.75, 0], [0, 0, 2.52]]}, {"site": "Y", "mean": 4.1, "tensor": [[4.02, -0.37, 0], [0.37, 4.02, 0], [0, 0, 4.26]]}, {"site": "W", "mean": 4.97, "tensor": [[5.0, 0.23, 0], [-0.45, 5.01, 0], [0, 0, 4.91]]}, {"site": "As", "mean": 3.77, "tensor": [[3.81, -0.08, 0], [0.08, 3.81, 0], [0, 0, 3.71]]}, {"site": "O1", "mean": -1.84, "tensor": [[-1.4, 0.69, 0.5], [0.74, -2.16, -0.85], [0.48, -0.95, -1.97]]}, {"site": "O2", "mean": -2.07, "tensor": [[-1.67, 0.72, -0.29], [0.77, -2.66, 0.95], [-0.19, 0.83, -1.89]]}, {"site": "O3", "mean": -1.93, "tensor": [[-2.05, 0.43, 0.48], [0.41, -1.9, -0.02], [0.43, -0.17, -1.84]]}], "infrared_active_frequencies_cm-1": [40, 109, 144, 167, 173, 187, 200, 215, 226, 249, 284, 295, 295, 336, 361, 409, 423, 431, 458, 495, 730, 763, 781, 802, 820, 927], "permittivity_that_each_adds": [2.21, 0.24, 0.0, 0.52, 0.79, 2.24, 0.06, 0.07, 0.36, 0.27, 0.18, 0.04, 0.6, 0.63, 0.0, 0.2, 0.03, 0.01, 0.0, 0.16, 0.5, 0.22, 0.12, 0.04, 0.16, 0.01], "other_optical_frequencies_cm-1": [49, 74, 75, 85, 93, 135, 137, 153, 183, 186, 187, 194, 206, 222, 234, 239, 247, 249, 253, 257, 294, 325, 348, 356, 357, 369, 370, 376, 387, 393, 413, 417, 432, 436, 454, 480, 489, 524, 730, 782, 791, 796, 796, 812, 846, 854, 857, 928, 928, 938], "highest_polar_longitudinal_frequency_cm-1": 938}, "measured": ["Measured: refractive index 1.87 (paraniite-(Y), single crystal, at 589 nm, in the basal plane).", "Measured: refractive index 1.92 (paraniite-(Y), single crystal, at 589 nm, along c)."], "structure": {"origin_choice": 2, "cell": {"a": 5.144, "c": 33.953}, "sites": [["Ca", "8e", 0, 0.25, 0.4591], ["Y", "4a", 0, 0.25, 0.125], ["W", "8e", 0, 0.25, 0.2978], ["As", "4b", 0, 0.25, 0.625], ["O", "16f", 0.1345, 0.0089, 0.2665], ["O", "16f", 0.1592, 0.474, 0.071], ["O", "16f", 0.1852, 0.0427, 0.5976]], "relaxed_in": "r²SCAN", "starting_structure": "a measured one from the Crystallography Open Database"}, "ground_state": {"method": "r²SCAN", "program": "dft", "energy_above_hull_meV_per_atom": 0, "magnetic_order": "none"}, "notes_on_the_results": {"notes": ["Of the 9.66 that the ions add to the mean permittivity, 2.24 comes from the vibration at 187 cm⁻¹ (kinetic energy 44% O, 29% Ca and 18% Y), 2.21 from that at 40 cm⁻¹ (61% W, 19% O and 14% Ca) and 0.79 from that at 173 cm⁻¹ (39% Ca, 32% As, 17% O and 11% Y). The polar vibrations' mean frequency, weighted by what each adds and taken over inverse squares, is 79 cm⁻¹.", "The lowest optical vibration's kinetic energy is 61% W, 19% O and 14% Ca, and the highest one's 96% O.", "The structure's symmetry forbids piezoelectricity."]}, "run_times": {"this_property": ["r²SCAN DFPT Γ-point phonons, permittivity and Born charges with their ground state (36 atoms, 25 k-points, further k-points of its own for the field's response): 1.8 min on 16 vCPUs (AMD EPYC)."]}}